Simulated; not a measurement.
{"formula": "MnAs2O4", "space_group": "P4_2/mbc", "property": "lattice thermal conductivity", "of": {"temperature_K": 600}, "method": {"name": "the phonons' Boltzmann equation with three-phonon, four-phonon and isotope scattering but none by spins, and wave-like tunnelling between branches, on forces from r²SCAN+U", "program": "The DFT code, phono3py 4.13 and FourPhonon 1.3, with our own scripts for the force constants", "known_error": "In our test of r²SCAN near 300 K on 7 crystals with such strongly damped phonons, it was typically a factor of 1.4 from the measured value, and mostly too low. None of those was a metal or a magnet, or held hydrogen."}, "notes": ["The crystal is taken as perfectly ordered, and any mixing of its elements on one kind of site, as in a solid solution, would usually lower the conductivity, and greatly if their masses differ widely.", "The conductivity is a mean over directions, for the perfect lattice as it is at 0 K, whether or not that survives to this temperature.", "The force constants were fitted to the forces in 50 randomly displaced supercells, with Born charges found by perturbation theory with PBEsol+U, on the crystal as relaxed in that, with a U of 3.9 eV on Mn.", "The forces are those of the antiferromagnetic state that was calculated, at 0 K. Heat that the spins carry is left out, and so is their scattering of phonons. That scattering would lower the lattice's part, above all where the spins are disordered. In our test at 300 K, MnF₂, MnO and MnTe, and NiO and Fe₂O₃ with a U, came out at 0.7 to 1.4 times their measured conductivities, but Cr₂O₃ at 3.4 times.", "The strongest bonds set the cubic forces' share, which says little of a loosely held atom.", "The carriers' medians are weighted by the heat that each mode carries, and that of the free path needn't be the product of the other two. These medians follow whichever modes still carry the heat, so more scattering can raise them.", "Branches are counted from the lowest at each wavevector.", "The phonons' mesh has 225 wavevectors, and a listed mode's share of the heat is that of all its equivalent wavevectors together. The modes nearest Γ also stand for the longer waves that the mesh misses, so their shares, and those of the lowest frequencies, depend on the mesh. The four-phonon rates are sampled at random, so the lifetime and share of a mode that is scattered mostly that way can be far off.", "Tunnelling between branches is in the conductivity, and is left out of the shares of the heat and of the medians.", "An element's sites are numbered in the order in which the structure lists them.", "The heat capacity and the diffusivity too are the vibrations' alone.", "Wavevectors q are in the reciprocal axes of the conventional cell.", "The remaining notes are on the crystal's structure and ground state.", "In our tests on oxides, the gap in r²SCAN with a U missed measured ones by 0.5 eV on average, and was about as often too wide as too narrow.", "r²SCAN+U can choose the wrong magnetic order, or give one to a crystal that really has none."], "caution": "Some of these results are doubtful; see the notes after them.", "structure": {"cell": {"a": 8.632, "c": 5.705}, "sites": [["Mn", "4d", 0, 0.5, 0.25], ["As", "8h", 0.1752, 0.1909, 0], ["O", "8g", 0.1851, 0.6851, 0.25], ["O", "8h", 0.1423, 0.3884, 0]], "relaxed_in": "r²SCAN+U (U = 1.7 eV on Mn)", "starting_structure": "a calculated one from the Materials Project"}, "values": {"conductivity_W_per_m_K": 2.0, "conductivity_by_axis_W_per_m_K": {"a": 1.5, "b": 1.5, "c": 2.9}, "isotopically_pure_conductivity_W_per_m_K": 2.0, "conductivity_in_100_nm_grains_W_per_m_K": 1.8, "conductivity_by_axis_within_one_100_nm_grain_W_per_m_K": {"a": 1.4, "b": 1.4, "c": 2.6}, "frequency_below_which_heat_is_carried_in_100_nm_grains_cm-1": {"50%": 57, "90%": 371}, "percent_of_heat_by_the_lowest_three_branches_in_100_nm_grains": 50, "lattice_thermal_diffusivity_mm2_per_s": 0.78, "isochoric_heat_capacity_MJ_per_m3_K": 2.55, "heat_carriers": {"median_free_path_nm": 10, "median_speed_km_per_s": 2.4, "median_lifetime_ps": 3.7, "percent_of_heat_capacity_that_carries_half_the_heat": 1.2}, "frequency_below_which_heat_is_carried_cm-1": {"50%": 50, "90%": 338}, "percent_of_heat_by_frequency_cm-1": {"0 to 50": 47, "50 to 100": 25, "100 to 150": 6, "150 to 200": 5, "200 to 250": 5, "250 to 300": 2, "300 to 350": 1, "350 to 400": 2, "400 to 450": 2, "450 to 500": 3, "over 500": 3}, "percent_of_heat_by_branch": {"1": 25, "2": 18, "3": 13, "4": 6, "5": 3, "6": 2, "7 to 84": 33}, "modes_that_carry_the_most_heat": [{"branch": 3, "at": "q = (0, 0, 1/9)", "equivalent_wavevectors": 2, "frequency_cm-1": 36, "speed_km_per_s": 5.3, "lifetime_ps": 15, "percent_of_heat": 3.9}, {"branch": 3, "at": "q = (1/5, 0, 1/9)", "equivalent_wavevectors": 8, "frequency_cm-1": 45, "speed_km_per_s": 4.3, "lifetime_ps": 5.5, "percent_of_heat": 3.9}, {"branch": 1, "at": "q = (1/5, 0, 0)", "equivalent_wavevectors": 4, "frequency_cm-1": 19, "speed_km_per_s": 2.4, "lifetime_ps": 24, "percent_of_heat": 3.4}, {"branch": 1, "at": "q = (1/5, 0, 1/9)", "equivalent_wavevectors": 8, "frequency_cm-1": 28, "speed_km_per_s": 2.7, "lifetime_ps": 9.9, "percent_of_heat": 2.8}, {"branch": 1, "at": "q = (1/5, 1/5, 1/9)", "equivalent_wavevectors": 8, "frequency_cm-1": 20, "speed_km_per_s": 2.2, "lifetime_ps": 16, "percent_of_heat": 2.7}, {"branch": 1, "at": "q = (2/5, 1/5, 1/9)", "equivalent_wavevectors": 16, "frequency_cm-1": 35, "speed_km_per_s": 3.3, "lifetime_ps": 4.1, "percent_of_heat": 2.6}, {"branch": 2, "at": "q = (1/5, 1/5, 1/9)", "equivalent_wavevectors": 8, "frequency_cm-1": 39, "speed_km_per_s": 3.1, "lifetime_ps": 7.2, "percent_of_heat": 2.4}, {"branch": 3, "at": "q = (1/5, 0, 0)", "equivalent_wavevectors": 4, "frequency_cm-1": 31, "speed_km_per_s": 3.8, "lifetime_ps": 7.0, "percent_of_heat": 2.4}], "heat_capacity_weighted_anharmonic_linewidth_percent_of_frequency": 6.1, "cubic_forces_at_classical_thermal_displacements_percent_of_harmonic": 23, "four_phonon_percent_of_heat_carrying_phonons_scattering": 28, "tunnelling_percent_of_conductivity": 27}, "ground_state": {"method": "r²SCAN+U", "program": "dft", "energy_above_hull_meV_per_atom": 18, "magnetic_order": "antiferromagnetic"}, "notes_on_the_results": {"notes": ["The conductivity would be 34% higher without four-phonon scattering, and 1% lower in the relaxation-time approximation.", "Our own correction for the longest sound waves, which phono3py's mesh samples poorly, gives 8% of the conductivity.", "The grains' walls are taken to scatter every phonon. The conductivity in grains includes 0.53 W/(m K) of tunnelling, which was calculated again with the walls' scattering added to the modes' widths. The values by axis within one grain include tunnelling.", "Tunnelling isn't calculated again for the mean values without four-phonon scattering and with one isotope of each element, but is held at 0.53 W/(m K).", "By the fitted force constants, the lowest optical mode at Γ is 43 cm⁻¹, moving the atoms mostly perpendicular to c, with 71% of its kinetic energy on As and 29% on O (19% on O1); and the lowest mode of the waves that double the cell, at M, is 24 cm⁻¹, moving the atoms mostly perpendicular to c, with 46% of its kinetic energy on As, 32% on Mn and 22% on O (13% on O2). Under 40 cm⁻¹ the fit can be off by tens of cm⁻¹, and can hide a weak instability. A mode can be low because its atoms are heavy, so these shares needn't show which atom is held most loosely.", "At 600 K its phonons are strongly damped. Heat then also shifts their frequencies, which is left out, and can change the value by a third or more.", "A separate calculation of its harmonic spectrum, by frozen waves, found no imaginary mode at its own wavevectors.", "The remaining notes are on the crystal's structure and ground state.", "The crystal lies 18 meV per atom above another structure of this formula, one from our own calculations in space group C2."]}, "run_times": {"this_property": ["Drawing of randomly displaced supercells: 2 s on 4 vCPUs (AMD EPYC).", "r²SCAN+U single point, 54 runs (spin-polarised): from 18 s (84 atoms, 4 k-points) to 67 s (140 atoms, 4 k-points) on 16 vCPUs (AMD EPYC), summing to 34 min.", "PBEsol+U single point, 2 runs (28 atoms, spin-polarised): 23 s (24 k-points) and 58 s (90 k-points) on 4 vCPUs (AMD EPYC).", "PBEsol+U relaxation (28 atoms, 24 k-points, spin-polarised, 6 steps): 20 s on 16 vCPUs (AMD EPYC).", "PBEsol+U single point with band energies, 2 runs (28 atoms, 90 k-points, spin-polarised): 29 s (bands at 22 k-points) and 43 s (bands at 59 k-points) on 16 vCPUs (AMD EPYC).", "PBEsol+U DFPT permittivity and Born charges with their ground state (28 atoms, 54 k-points, further k-points of its own for the field's response, spin-polarised): 87 s on 16 vCPUs (AMD EPYC).", "phono3py and FourPhonon, phonon Boltzmann transport with three-phonon scattering and randomly sampled four-phonon processes, after a fit of force constants to given forces (28 atoms, 225 three-phonon q-points): 4.0 min on 16 vCPUs (AMD EPYC).", "Together these used 11 vCPU-hours."]}}